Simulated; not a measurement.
{"material": "amorphous Zn₇₆Ga₂₄ oxide", "family": "amorphous oxide semiconductors", "design": {"base": "Zn", "second": "Ga", "second_percent": 24, "third": null, "third_percent": 0, "fourth": null, "fourth_percent": 0}, "nominal_atomic_percent": {"Ga": 11.32, "O": 52.83, "Zn": 35.85}, "method": "One cell of this glass, which learned potentials quenched from the melt and DFT then relaxed. One cell's values scatter about the glass's. Springs kept the hot anions from pairing. So fast a quench leaves more disorder than a real glass has, and the composition may really crystallise or unmix. VASP then calculated the cells in r²SCAN+rVV10 at one k-point, without spin. A cell counts as relaxed if no force is over 0.15 eV/Å. A learned potential proposes how the ions follow a strain or a field, and directions in which it slides are pinned. That can leave one cell's modulus a fifth too high. The moduli are Voigt's averages, an upper bound. Neighbours are counted within 1.32 times the cation's usual distance to its three nearest anions, and their means are over the cations. The mean bond length averages each kind of bond's median. The formation energy is from the elements' crystals and molecules, whose runs had their own cutoff and k-meshes, with no correction. The electrons' responses are plain r²SCAN's. ε∞ is from our DFT code, by perturbation theory on a 3×3×3 mesh, with the cells as VASP had relaxed them. The ions' part of κ is VASP's, with Born charges from a finite field at one k-point. The spectrum is VASP's, of independent electrons on a 3×3×3 mesh, with the empty bands raised by HSE06's shift. Tauc's line is fitted where α is 30,000 to 200,000 per cm, and no gap is given where it ends well below the cells' lowest transitions. The index is at 633 nm, from our DFT code's ε∞, with that spectrum's dispersion.", "check_against_measurements": {"summary": "Against measurements on dense films and bulk glasses of oxides and oxynitrides, this method's mean error, and its root-mean-square error in a change, were: density 1% low and 5% (45 cases); Young's modulus 18% low and 21% (29 cases); index 1% high and 3% (34 cases); dielectric constant κ 3% low and 37% (76 cases); Tauc gap 13% low and 23% (31 cases, and 1 with no value). Over amorphous materials of all sorts, they were 1% high and 2% for 50 bond lengths, and 1% high and 13% for 53 coordination numbers. No formation energy or thermal conductivity was compared. Those cases had ε∞ from VASP's finite field at one k-point, so the index and κ with our DFT code's ε∞ haven't been compared with measurements.", "properties": {"density": {"bar": "met", "least_change_taken_as_resolved": "12%"}, "Young's modulus": {"bar": "missed, with an error in a change of 21% (23% among films), against a bar of 11% and 64% for predicting no change", "least_change_taken_as_resolved": "26%"}, "refractive index": {"bar": "missed, with an error in a change of 4.1% among films, against a bar of 3.5% and 19% for predicting no change", "least_change_taken_as_resolved": "7%"}, "dielectric constant κ": {"bar": "missed, with an error in a change of 37% (45% among films), against a bar of 15% and 90% for predicting no change", "least_change_taken_as_resolved": "57%"}, "mean bond length": {"bar": "missed, with an error in a change of 2.7% among films, against a bar of 2% and 22% for predicting no change", "least_change_taken_as_resolved": "4%"}, "mean coordination number": {"bar": "missed, with an error in a change of 13% (15% among films), against a bar of 10% and 69% for predicting no change", "least_change_taken_as_resolved": "17%"}}}, "atoms_in_the_cell": {"Ga": 12, "O": 55, "Zn": 37}, "density_g_per_cm3": 5.41, "youngs_modulus_gpa": 95.247, "mean_coordination": 4.184, "mean_bond_length_angstrom": 1.956, "formation_energy_ev_per_atom": -1.675, "static_dielectric_constant": 12.691, "refractive_index": 2.047, "bulk_modulus_gpa": 105.611, "shear_modulus_gpa": 35.285, "electronic_dielectric_constant": 3.987, "hse06_gap_between_levels_at_gamma_ev": 2.71, "failures": [], "structure_from_the_learned_potential": {"cubic_cell_side_angstrom": 10.858, "positions_angstrom": {"Ga": [[8.99, 0.109, 1.656], [9.116, 0.757, 7.772], [2.59, 0.418, 3.478], [7.335, 2.481, 2.453], [3.39, 1.412, 9.582], [7.625, 6.521, 10.295], [0.134, 5.197, 3.761], [3.433, 9.251, 8.769], [7.79, 5.569, 2.473], [2.235, 7.375, 2.814], [0.532, 1.655, 0.422], [1.124, 5.754, 6.869]], "O": [[0.928, 8.215, 1.535], [0.746, 0.48, 3.905], [9.663, 5.683, 2.47], [4.528, 8.917, 10.195], [1.931, 0.833, 10.494], [3.754, 10.448, 4.722], [5.571, 3.822, 8.805], [3.722, 7.259, 4.393], [6.633, 9.487, 4.946], [7.782, 10.528, 0.368], [5.702, 9.234, 2.22], [8.459, 7.785, 0.662], [3.666, 0.141, 8.283], [7.274, 2.683, 0.58], [0.583, 7.102, 8.004], [9.073, 8.314, 5.663], [8.268, 4.924, 9.382], [8.904, 1.587, 2.718], [6.23, 6.379, 6.404], [6.849, 9.432, 7.982], [1.466, 8.553, 4.04], [0.468, 6.252, 5.237], [10.836, 4.485, 7.598], [7.01, 6.993, 3.37], [5.525, 1.464, 6.223], [10.509, 2.772, 10.091], [10.552, 1.78, 7.196], [8.695, 7.464, 8.981], [8.374, 0.504, 6.129], [2.897, 5.254, 7.019], [5.893, 1.467, 2.997], [6.879, 5.556, 0.88], [3.758, 6.958, 1.712], [7.762, 3.832, 6.646], [10.71, 0.037, 1.035], [4.792, 1.03, 10.808], [10.519, 3.63, 4.564], [0.657, 2.915, 1.749], [9.083, 9.59, 2.945], [5.969, 6.631, 9.386], [3.852, 8.276, 7.265], [4.731, 4.096, 5.332], [2.376, 1.832, 5.936], [3.289, 2.077, 3.223], [2.721, 2.896, 8.694], [7.8, 1.655, 8.797], [4.228, 3.742, 0.764], [1.115, 9.647, 6.436], [1.575, 5.581, 2.604], [3.044, 5.831, 10.179], [2.893, 10.277, 1.941], [1.786, 8.9, 9.61], [7.275, 4.063, 3.402], [0.027, 5.94, 10.602], [9.673, 10.046, 8.589]], "Zn": [[2.952, 8.779, 5.512], [5.091, 7.511, 3.039], [6.642, 4.408, 5.213], [3.758, 0.601, 6.446], [10.724, 2.158, 3.381], [6.827, 5.191, 7.977], [5.693, 7.899, 7.896], [8.61, 3.121, 9.966], [0.125, 8.184, 5.431], [1.633, 9.828, 0.483], [0.279, 9.617, 2.891], [3.096, 3.441, 6.413], [6.481, 2.537, 7.528], [0.777, 2.873, 8.453], [5.513, 10.462, 3.727], [9.94, 5.875, 8.811], [4.774, 2.363, 4.458], [4.499, 7.066, 10.686], [10.239, 7.159, 1.173], [4.527, 10.021, 0.886], [5.937, 4.071, 10.813], [3.737, 4.546, 8.963], [0.212, 4.439, 0.797], [8.571, 10.083, 4.751], [3.079, 5.076, 1.363], [1.548, 6.93, 9.787], [8.51, 9.223, 10.0], [4.285, 6.043, 5.769], [7.512, 8.597, 2.138], [8.547, 8.626, 7.456], [6.522, 10.664, 6.549], [9.656, 3.468, 6.296], [7.213, 7.616, 5.227], [6.696, 1.021, 10.371], [0.494, 9.14, 8.169], [4.317, 2.053, 1.627], [0.833, 0.674, 5.97]]}}, "structure_relaxed_by_dft": {"cubic_cell_side_angstrom": 10.828, "positions_angstrom": {"Ga": [[8.966, 0.094, 1.638], [9.094, 0.758, 7.763], [2.566, 0.442, 3.482], [7.302, 2.456, 2.467], [3.404, 1.443, 9.543], [7.59, 6.49, 10.264], [0.151, 5.156, 3.746], [3.447, 9.233, 8.742], [7.764, 5.532, 2.46], [2.237, 7.345, 2.799], [0.538, 1.668, 0.431], [1.132, 5.752, 6.853]], "O": [[0.94, 8.187, 1.506], [0.721, 0.468, 3.902], [9.644, 5.631, 2.432], [4.549, 8.89, 10.165], [1.928, 0.86, 10.437], [3.741, 10.421, 4.703], [5.55, 3.794, 8.776], [3.719, 7.228, 4.383], [6.624, 9.459, 4.946], [7.74, 10.487, 0.365], [5.685, 9.2, 2.22], [8.422, 7.757, 0.645], [3.698, 0.154, 8.256], [7.26, 2.673, 0.594], [0.571, 7.11, 7.975], [9.065, 8.287, 5.624], [8.246, 4.901, 9.374], [8.867, 1.55, 2.736], [6.23, 6.353, 6.376], [6.858, 9.408, 7.985], [1.473, 8.536, 4.019], [0.493, 6.235, 5.207], [10.812, 4.483, 7.585], [7.003, 6.965, 3.363], [5.509, 1.448, 6.192], [10.474, 2.789, 10.079], [10.533, 1.781, 7.194], [8.645, 7.43, 8.925], [8.365, 0.503, 6.107], [2.906, 5.26, 7.027], [5.849, 1.449, 2.997], [6.815, 5.54, 0.884], [3.767, 6.923, 1.707], [7.745, 3.825, 6.646], [10.694, 0.032, 1.026], [4.784, 1.023, 10.778], [10.465, 3.613, 4.567], [0.64, 2.92, 1.77], [9.07, 9.542, 2.924], [5.933, 6.59, 9.344], [3.864, 8.255, 7.233], [4.722, 4.07, 5.367], [2.37, 1.83, 5.89], [3.253, 2.111, 3.211], [2.732, 2.911, 8.62], [7.764, 1.645, 8.775], [4.182, 3.703, 0.713], [1.15, 9.632, 6.425], [1.583, 5.548, 2.588], [3.011, 5.828, 10.162], [2.883, 10.275, 1.934], [1.801, 8.893, 9.584], [7.239, 4.042, 3.413], [0.009, 5.93, 10.566], [9.649, 10.012, 8.579]], "Zn": [[2.955, 8.753, 5.49], [5.091, 7.471, 3.033], [6.63, 4.43, 5.217], [3.737, 0.59, 6.42], [10.67, 2.141, 3.391], [6.818, 5.169, 7.956], [5.701, 7.871, 7.866], [8.578, 3.102, 9.946], [0.149, 8.171, 5.421], [1.636, 9.82, 0.472], [0.293, 9.591, 2.861], [3.101, 3.418, 6.455], [6.443, 2.526, 7.496], [0.783, 2.88, 8.451], [5.493, 10.424, 3.728], [9.906, 5.857, 8.777], [4.744, 2.367, 4.447], [4.49, 7.041, 10.67], [10.203, 7.159, 1.159], [4.524, 9.998, 0.888], [5.91, 4.039, 10.778], [3.739, 4.575, 8.941], [0.148, 4.445, 0.827], [8.559, 10.069, 4.716], [3.047, 5.05, 1.321], [1.522, 6.934, 9.777], [8.412, 9.19, 9.931], [4.269, 6.018, 5.76], [7.488, 8.566, 2.127], [8.555, 8.604, 7.409], [6.506, 10.634, 6.542], [9.628, 3.459, 6.304], [7.207, 7.593, 5.204], [6.669, 1.018, 10.338], [0.501, 9.133, 8.153], [4.282, 2.035, 1.619], [0.82, 0.682, 5.962]]}}, "run_times": ["melt and quench on the learned potential PET-MAD-S 1.6, 6 runs (95 to 104 atoms): 2,023 to 4,549 s each on 16 vCPUs (AMD EPYC, Intel Xeon).", "r²SCAN response to a field in our DFT code, 4 runs (95 to 104 atoms): 25 to 31 s each on one H100."]}